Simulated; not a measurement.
{"formula": "Ca2N", "space_group": "R-3m", "property": "relaxed structure and ground state", "method": {"name": "MS2", "program": "VASP 6.6.1", "in_general": "The crystal is relaxed with density functional theory in VASP, a plane-wave PAW code, using MS2, a meta-GGA functional, with spin. DFT starts from a learned potential's guess (PET-MAD or PET-OMat) where that lies near the starting structure, and from the starting structure too where the guess goes far. A few collinear magnetic orders are tried wherever a moment survives, and the relaxation keeps the starting symmetry unless such an order lowers it. All this is at 0 K, for perfectly ordered crystals, without zero-point energy, spin–orbit coupling, a Hubbard U or long-range dispersion forces. VASP gives the energies, forces and stresses, and our own optimiser moves the atoms and the cell, with the stress corrected for the finite cutoff. In our tests, runs on one structure settled in states up to 0.17 eV per atom apart, and volumes were up to 8% too small."}, "values": {"volume_Å3_per_atom": 23.85, "density_g_per_cm3": 2.19, "formation_energy_eV_per_atom": -0.769, "band_gap_eV": 0.0, "magnetic_order": "none"}, "structure": {"cell": {"a": 3.592, "c": 19.21}, "sites": [["Ca", "6c", 0, 0, 0.2685], ["N", "3a", 0, 0, 0]], "relaxed_in": "MS2", "starting_structure": "a measured one from the Crystallography Open Database", "before_relaxation": {"space_group": "R-3m", "cell": {"a": 3.627, "c": 18.972}, "sites": [["Ca", "6c", 0, 0, 0.2663], ["N", "3a", 0, 0, 0]]}}, "measured": ["Measured at 298 K: a = 3.627 Å and c = 18.972 Å (Baker et al., Acta Crystallographica E, 2001; COD 2200084). The relaxed volume is 0.7% smaller. In the measured cell, the relaxed fractional coordinates put every atom within 0.05 Å of its measured place."], "notes_on_the_results": {"notes": ["Relaxed Ca₂N: space group R-3m, 3 atoms in the primitive cell, 23.85 Å³ per atom, 2.19 g/cm³", "Neighbours: Ca has 3 N at 2.42 Å [CaN₃, with angles of 96°]. N has 6 Ca at 2.42 Å [NCa₆ octahedron, angles 84 to 96°]. The shortest Ca–Ca distance is 3.24 Å.", "The strongest bonds, judged by their lengths, form layers, and the shortest contact between those is Ca–Ca at 4.43 Å.", "Formation energy: −0.769 eV per atom, from fcc Ca (space group Fm-3m) and N₂ molecules.", "Magnetism: no moments survive from a start with parallel spins. The first, coarse run had moments, which died in the relaxation.", "Band gap (MS2): none, so it is a metal. The density of states at the Fermi level, averaged over about 0.1 eV, is 0.29 per eV per atom."]}, "run_times": {"this_calculation": ["VASP, MS2 single point (3 atoms, 64 k-points, spin-polarised, light settings): 49 s on 4 vCPUs (AMD EPYC).", "The learned potential PET-OMat, finite-difference Hessian to precondition DFT's relaxation, 2 runs (3 atoms): 10 to 11 s each on 4 vCPUs (AMD EPYC).", "VASP, MS2 relaxation (3 atoms, 338 k-points, spin-polarised, 3 steps): 5.6 min on 4 vCPUs (AMD EPYC).", "VASP, MS2 relaxation (3 atoms, 1,728 k-points, 3 steps): 93 s on 16 vCPUs (AMD EPYC).", "VASP, MS2 single point with band energies (3 atoms, 722 k-points, bands at 180 k-points): 2.2 min on 4 vCPUs (AMD EPYC).", "Together these used 61 vCPU-minutes."]}}